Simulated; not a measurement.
{"formula": "Ti4FeRu", "space_group": "Amm2", "property": "altermagnetism and spin splitting", "method": {"name": "r²SCAN", "program": "dft", "known_error": "Its classing of a given order agreed with a second analysis for all 137 antiferromagnets in our tests, so it is as sure as the calculated order and structure."}, "notes": ["The remaining notes are on the crystal's structure and ground state.", "r²SCAN puts the magnetic metals Cr, Fe and Co too low in energy beside many of their compounds, so one that has been made can seem unstable, most of all where that element is among its competing phases.", "r²SCAN can give a metal moments that are too large, or that the real one lacks, and can choose the wrong order."], "caution": "The crystal's structure or ground state is in some doubt; see the notes after the results.", "values": {"is_altermagnet": false, "largest_spin_moment_within_a_sphere_μB": 1.26}, "structure": {"cell": {"a": 4.393, "b": 3.075, "c": 13.169}, "sites": [["Ti", "2a", 0, 0, 0], ["Ti", "2a", 0, 0, 0.3075], ["Ti", "2b", 0.5, 0, 0.1502], ["Ti", "2b", 0.5, 0, 0.4663], ["Fe", "2a", 0, 0, 0.6505], ["Ru", "2b", 0.5, 0, 0.81]], "relaxed_in": "r²SCAN", "starting_structure": "a calculated one from the Open Quantum Materials Database"}, "ground_state": {"method": "r²SCAN", "program": "dft", "energy_above_hull_meV_per_atom": 28, "magnetic_order": "antiferromagnetic", "kind_of_order_is_decided_in_this_method": false}, "notes_on_the_results": {"notes": ["In the calculated order, spins are parallel out to 6.15 Å, and opposed in all of the Fe–Fe pairs at 6.76 Å and in none at 7.56 Å. The real crystal's pattern can be another.", "It isn't an altermagnet, since a translation takes one spin's atoms to the other's, which makes the two spins' bands the same at every k-point. None of the orders that were searched is one.", "The remaining notes are on the crystal's structure and ground state.", "The magnetic order is undecided, since the lowest states are too close to rank with confidence."]}}